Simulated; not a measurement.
{"formula": "Y2In2AlSn3", "space_group": "Pmmm", "property": "orbital make-up of the electronic states", "method": {"name": "r²SCAN, with Löwdin's projections of the states", "program": "our DFT code", "known_error": "In our tests on 61 crystals, our DFT code and VASP agreed within 0.05 eV on a centre and 1 point on a share nine times in ten, but another choice of orbitals often changes a share by 10 to 60% of itself, and typically moves a centre by 0.1 eV, or by 0.3 for an early metal's d and 0.7 for a metal's p."}, "notes": ["Our DFT code projects the states on free atoms' orbitals, made orthogonal by Löwdin's method, and our own script averages over energy, so counts and shares are approximate.", "A shell's centre is the mean energy of the middle 80% of its filled states, over all its element's atoms, and its marks are the means around their 10% and 90% points. Its count includes its share of the bonds, so a formally empty shell has one too.", "Energies are from the Fermi level, and states are counted down to −17 eV. A shell may have gaps between its marks, so its centre is a mean and needn't be a level. Weight in a distant band can pull a mark far out, and the centre too.", "Densities of states are of both spins, and are converged to about 5%, except beside narrow peaks and in dips. Those at the Fermi level are averaged over about 0.1 eV, so beside a steep edge they take in its tail.", "The rest of the states lies in shells that aren't named, such as most elements' outer s, or in no orbital, as between the atoms. Most metals' empty p shells aren't projected on, so their neighbours' counts and shares take in part of that weight.", "The d shell of Y is wide enough to take in part of the neighbours' states, so its weight in the filled states and at the Fermi level can be too high.", "These states are calculated without spin–orbit coupling, which would split In 5p and Sn 5p."], "values": {"filled_shells": {"Y 4d": {"electrons_per_atom": 2.3, "centre_eV": -2.64, "lower_mark_eV": -6.8, "upper_mark_eV": -0.5}, "In 5s": {"electrons_per_atom": 1.2, "centre_eV": -5.51, "lower_mark_eV": -9.1, "upper_mark_eV": -1.4}, "In 5p": {"electrons_per_atom": 2.0, "centre_eV": -3.55, "lower_mark_eV": -8.6, "upper_mark_eV": -0.7}, "Al 3p": {"electrons_per_atom": 2.0, "centre_eV": -3.2, "lower_mark_eV": -8.0, "upper_mark_eV": -0.6}, "Sn 5s": {"electrons_per_atom": 1.4, "centre_eV": -7.2, "lower_mark_eV": -9.7, "upper_mark_eV": -2.1}, "Sn 5p": {"electrons_per_atom": 2.5, "centre_eV": -3.18, "lower_mark_eV": -7.1, "upper_mark_eV": -0.8}}, "states_at_the_fermi_level_per_eV_per_atom": 0.42, "mean_states_per_eV_per_atom_in_ranges_from_the_fermi_level": {"−1.5 to 0 eV": 0.43, "−0.3 to 0 eV": 0.47, "0 to 0.3 eV": 0.4, "0 to 1.5 eV": 0.47}, "shares_at_the_fermi_level_percent": {"Sn 5p": 27, "Y 4d": 26, "In 5p": 16, "Al 3p": 10, "Sn 5s": 7, "In 5s": 6, "the rest": 8}, "states_at_the_fermi_level_per_eV_per_atom_of_its_element": {"Y 4d": 0.44, "In 5s": 0.1, "In 5p": 0.27, "Al 3p": 0.32, "Sn 5s": 0.078, "Sn 5p": 0.3}}, "structure": {"cell": {"a": 4.617, "b": 4.711, "c": 8.973}, "sites": [["Y", "2q", 0, 0, 0.2463], ["In", "2t", 0.5, 0.5, 0.2365], ["Al", "1e", 0, 0.5, 0], ["Sn", "1b", 0.5, 0, 0], ["Sn", "1d", 0.5, 0, 0.5], ["Sn", "1g", 0, 0.5, 0.5]], "relaxed_in": "r²SCAN", "starting_structure": "a calculated one, made by putting other elements into a structure from the Materials Project or the Crystallography Open Database and relaxing it with the learned potential PET-OMat"}, "ground_state": {"method": "r²SCAN", "program": "our DFT code", "energy_above_hull_meV_per_atom": 62, "magnetic_order": "none"}, "notes_on_the_results": {"notes": ["Within 1.5 eV of the Fermi level the density of states, per eV and atom and averaged over about 0.1 eV, is highest (0.60) at the upper end of that range. Within 1.5 eV of the Fermi level it is lowest (0.40) at +0.10 eV."]}, "run_times": {"this_property": ["Our DFT code, r²SCAN single point with density of states (8 atoms, 256 k-points, 1,568-point k-mesh for the density of states): 23 s on 16 vCPUs (AMD EPYC)."]}}